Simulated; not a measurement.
{"material": "amorphous In₀.₆La₀.₄O₁.₅ on GaN", "family": "amorphous insulators on GaN and silicon carbide", "design": {"channel": "GaN", "host": "In", "guest": "La", "share": 0.4, "nitrogen": 0}, "what": "one periodic stack of amorphous In₀.₆La₀.₄O₁.₅ and GaN(0001), with two interfaces", "formula": "Ga120In26La18H18N120O75", "method": "Quenched from the melt with the learned potential PET-MAD, and partly relaxed in r²SCAN with the channel's inner planes held. The barriers use this stack's line-up, HSE06 edges for the channel, and dielectric-dependent PBE0 edges for the vibrating glass. The channel is two mirrored halves, whose backs are capped with hydrogen and face each other across a gap.", "check_against_measurements": {"summary": "Barriers for holes were compared with 18 photoemission values from three groups, mostly of simple oxides on GaN. A change of insulator within one group's values was 0.63 eV off, against 1.03 eV for predicting no change, but among the metal oxides alone it was hardly better than predicting no change. Barriers for electrons failed the same check (1.6 eV off, no better than no change), and oxynitrides, the interface's own dipole and the other properties are unchecked.", "properties": {"barrier for holes": {"bar": "missed, with an error in a change of 0.63 eV, where 0.5 was allowed and predicting no change gives 1.03", "least_change_taken_as_resolved": "0.65 eV"}}, "failed": {"barrier for electrons": "an error in a change of 1.63 eV, against a bar of 0.50 and 1.60 for predicting no change"}}, "known_limit": "Against 12 measured cases on GaN and SiC, ten of this method's conduction edges were within about 0.8 eV, as often high as low. MgO's was about 3 eV too low, and that of an oxide of Al and Ti 1.5 eV too high. So a change in the barrier for electrons between insulators was no better than predicting none.", "caveats": ["By our own rule, a cell is partly crystallised if its cations' strongest Bragg peak is over half a perfect crystal's. Glassy ones have 0.15 to 0.4 of it, and some lie between.", "The hybrid's gaps of these glasses can miss those of real films by about 2 eV either way. Silica's is 9.9 eV against a measured 8.9 (Afanas'ev and Stesmans, 2000), and MgO's barriers on GaN are 2.3 eV for holes and 0.1 for electrons, against a measured 1.2 and 2.8 (Supardan and colleagues, 2019)."], "quench_ps": 13.8, "partly_crystallised": false, "strongest_bragg_peak_of_the_cations": 0.233, "barriers_ev": {"electrons": -0.898, "holes": 1.311}, "r2scan_gap_at_one_k_point_ev": 1.446, "largest_force_left_ev_angstrom": 0.433, "structure_from_learned_potential": {"lattice_angstrom": [[9.567, 5.524, 0.0], [-9.567, 5.524, 0.0], [0.0, 0.0, 47.643]], "sites_fractional": [["Ga", 0.0002, 0.4968, 0.5874], ["Ga", 0.1621, 0.8256, 0.589], ["Ga", 0.0024, 0.9969, 0.5906], ["Ga", 0.1641, 0.3301, 0.5904], ["Ga", 0.3304, 0.6628, 0.5895], ["Ga", 0.3311, 0.1613, 0.5897], ["Ga", 0.4921, 0.4938, 0.5873], ["Ga", 0.6614, 0.8294, 0.5894], ["Ga", 0.4958, 0.9956, 0.5897], ["Ga", 0.665, 0.3331, 0.5877], ["Ga", 0.8311, 0.6658, 0.5891], ["Ga", 0.8284, 0.1634, 0.5895], ["N", 0.1652, 0.6624, 0.5747], ["N", 0.3292, 0.9947, 0.5757], ["N", 0.166, 0.1647, 0.576], ["N", 0.3261, 0.4962, 0.5748], ["N", 0.4969, 0.8301, 0.5755], ["N", 0.4959, 0.3281, 0.5749], ["N", 0.6623, 0.6634, 0.5756], ["N", 0.8322, 0.9963, 0.5766], ["N", 0.6627, 0.1633, 0.5754], ["N", 0.8342, 0.5, 0.575], ["N", 0.9979, 0.8305, 0.5753], ["N", 0.997, 0.328, 0.5756], ["Ga", 0.167, 0.6665, 0.5343], ["Ga", 0.333, 0.9995, 0.5349], ["Ga", 0.1666, 0.1666, 0.5352], ["Ga", 0.3317, 0.4995, 0.5345], ["Ga", 0.4996, 0.8329, 0.5348], ["Ga", 0.499, 0.3322, 0.5343], ["Ga", 0.6663, 0.6667, 0.5347], ["Ga", 0.8336, 0.9995, 0.5354], ["Ga", 0.6662, 0.1659, 0.5347], ["Ga", 0.8337, 0.5005, 0.5344], ["Ga", 0.9999, 0.8334, 0.5348], ["Ga", 1.0, 0.3323, 0.5347], ["N", 0.0, 0.5, 0.521], ["N", 0.1667, 0.8333, 0.521], ["N", 0.0, 0.0, 0.521], ["N", 0.1667, 0.3333, 0.521], ["N", 0.3333, 0.6667, 0.521], ["N", 0.3333, 0.1667, 0.521], ["N", 0.5, 0.5, 0.521], ["N", 0.6667, 0.8333, 0.521], ["N", 0.5, 0.0, 0.521], ["N", 0.6667, 0.3333, 0.521], ["N", 0.8333, 0.6667, 0.521], ["N", 0.8333, 0.1667, 0.521], ["Ga", 0.0, 0.5, 0.4799], ["Ga", 0.1667, 0.8333, 0.4799], ["Ga", 0.0, 0.0, 0.4799], ["Ga", 0.1667, 0.3333, 0.4799], ["Ga", 0.3333, 0.6667, 0.4799], ["Ga", 0.3333, 0.1667, 0.4799], ["Ga", 0.5, 0.5, 0.4799], ["Ga", 0.6667, 0.8333, 0.4799], ["Ga", 0.5, 0.0, 0.4799], ["Ga", 0.6667, 0.3333, 0.4799], ["Ga", 0.8333, 0.6667, 0.4799], ["Ga", 0.8333, 0.1667, 0.4799], ["N", 0.1667, 0.6667, 0.4664], ["N", 0.3333, 1.0, 0.4664], ["N", 0.1667, 0.1667, 0.4664], ["N", 0.3333, 0.5, 0.4664], ["N", 0.5, 0.8333, 0.4664], ["N", 0.5, 0.3333, 0.4664], ["N", 0.6667, 0.6667, 0.4664], ["N", 0.8333, 1.0, 0.4664], ["N", 0.6667, 0.1667, 0.4664], ["N", 0.8333, 0.5, 0.4664], ["N", 0.0, 0.8333, 0.4664], ["N", 1.0, 0.3333, 0.4664], ["Ga", 0.1667, 0.6667, 0.4254], ["Ga", 0.3333, 1.0, 0.4254], ["Ga", 0.1667, 0.1667, 0.4254], ["Ga", 0.3333, 0.5, 0.4254], ["Ga", 0.5, 0.8333, 0.4254], ["Ga", 0.5, 0.3333, 0.4254], ["Ga", 0.6667, 0.6667, 0.4254], ["Ga", 0.8333, 1.0, 0.4254], ["Ga", 0.6667, 0.1667, 0.4254], ["Ga", 0.8333, 0.5, 0.4254], ["Ga", 0.0, 0.8333, 0.4254], ["Ga", 1.0, 0.3333, 0.4254], ["N", 0.0, 0.5, 0.4119], ["N", 0.1667, 0.8333, 0.4119], ["N", 0.0, 0.0, 0.4119], ["N", 0.1667, 0.3333, 0.4119], ["N", 0.3333, 0.6667, 0.4119], ["N", 0.3333, 0.1667, 0.4119], ["N", 0.5, 0.5, 0.4119], ["N", 0.6667, 0.8333, 0.4119], ["N", 0.5, 0.0, 0.4119], ["N", 0.6667, 0.3333, 0.4119], ["N", 0.8333, 0.6667, 0.4119], ["N", 0.8333, 0.1667, 0.4119], ["Ga", 0.0, 0.5, 0.3709], ["Ga", 0.1667, 0.8333, 0.3709], ["Ga", 0.0, 0.0, 0.3709], ["Ga", 0.1667, 0.3333, 0.3709], ["Ga", 0.3333, 0.6667, 0.3709], ["Ga", 0.3333, 0.1667, 0.3709], ["Ga", 0.5, 0.5, 0.3709], ["Ga", 0.6667, 0.8333, 0.3709], ["Ga", 0.5, 0.0, 0.3709], ["Ga", 0.6667, 0.3333, 0.3709], ["Ga", 0.8333, 0.6667, 0.3709], ["Ga", 0.8333, 0.1667, 0.3709], ["N", 0.1667, 0.6667, 0.3574], ["N", 0.3333, 1.0, 0.3574], ["N", 0.1667, 0.1667, 0.3574], ["N", 0.3333, 0.5, 0.3574], ["N", 0.5, 0.8333, 0.3574], ["N", 0.5, 0.3333, 0.3574], ["N", 0.6667, 0.6667, 0.3574], ["N", 0.8333, 1.0, 0.3574], ["N", 0.6667, 0.1667, 0.3574], ["N", 0.8333, 0.5, 0.3574], ["N", 0.0, 0.8333, 0.3574], ["N", 1.0, 0.3333, 0.3574], ["H", 0.3333, 1.0, 0.336], ["H", 0.1667, 0.1667, 0.336], ["H", 0.3333, 0.5, 0.336], ["H", 0.5, 0.8333, 0.336], ["H", 0.6667, 0.6667, 0.336], ["H", 0.6667, 0.1667, 0.336], ["H", 0.8333, 0.5, 0.336], ["H", 0.0, 0.8333, 0.336], ["H", 1.0, 0.3333, 0.336], ["Ga", 0.9996, 0.5016, 0.9987], ["Ga", 0.1681, 0.8383, 0.9983], ["Ga", 0.9962, 0.0005, 0.0009], ["Ga", 0.1575, 0.3302, 0.0014], ["Ga", 0.3316, 0.6661, 0.9978], ["Ga", 0.3286, 0.1725, 0.998], ["Ga", 0.5046, 0.5054, 0.0012], ["Ga", 0.6659, 0.8328, 0.9989], ["Ga", 0.4978, 0.0033, 0.9971], ["Ga", 0.6661, 0.3364, 0.0073], ["Ga", 0.8314, 0.669, 0.0016], ["Ga", 0.8306, 0.1689, 0.9992], ["N", 0.1658, 0.6691, 0.0123], ["N", 0.3334, 0.0058, 0.012], ["N", 0.1625, 0.1668, 0.0145], ["N", 0.3317, 0.4995, 0.0131], ["N", 0.4987, 0.8363, 0.0117], ["N", 0.4983, 0.3344, 0.014], ["N", 0.6677, 0.6714, 0.015], ["N", 0.8284, 0.0024, 0.0134], ["N", 0.663, 0.1667, 0.0131], ["N", 0.8339, 0.5016, 0.0145], ["N", 0.001, 0.8344, 0.0137], ["N", 0.992, 0.3346, 0.0142], ["Ga", 0.1671, 0.6674, 0.0535], ["Ga", 0.3334, 0.0008, 0.0532], ["Ga", 0.1662, 0.1666, 0.0546], ["Ga", 0.3328, 0.5005, 0.054], ["Ga", 0.4997, 0.8335, 0.0531], ["Ga", 0.4976, 0.333, 0.0552], ["Ga", 0.667, 0.6679, 0.055], ["Ga", 0.8326, 1.0, 0.0541], ["Ga", 0.6661, 0.1643, 0.0547], ["Ga", 0.8356, 0.5017, 0.0554], ["Ga", 0.0013, 0.834, 0.0543], ["Ga", 0.9987, 0.3335, 0.0545], ["N", 0.0, 0.5, 0.0679], ["N", 0.1667, 0.8333, 0.0679], ["N", 0.0, 0.0, 0.0679], ["N", 0.1667, 0.3333, 0.0679], ["N", 0.3333, 0.6667, 0.0679], ["N", 0.3333, 0.1667, 0.0679], ["N", 0.5, 0.5, 0.0679], ["N", 0.6667, 0.8333, 0.0679], ["N", 0.5, 0.0, 0.0679], ["N", 0.6667, 0.3333, 0.0679], ["N", 0.8333, 0.6667, 0.0679], ["N", 0.8333, 0.1667, 0.0679], ["Ga", 0.0, 0.5, 0.109], ["Ga", 0.1667, 0.8333, 0.109], ["Ga", 0.0, 0.0, 0.109], ["Ga", 0.1667, 0.3333, 0.109], ["Ga", 0.3333, 0.6667, 0.109], ["Ga", 0.3333, 0.1667, 0.109], ["Ga", 0.5, 0.5, 0.109], ["Ga", 0.6667, 0.8333, 0.109], ["Ga", 0.5, 0.0, 0.109], ["Ga", 0.6667, 0.3333, 0.109], ["Ga", 0.8333, 0.6667, 0.109], ["Ga", 0.8333, 0.1667, 0.109], ["N", 0.1667, 0.6667, 0.1225], ["N", 0.3333, 1.0, 0.1225], ["N", 0.1667, 0.1667, 0.1225], ["N", 0.3333, 0.5, 0.1225], ["N", 0.5, 0.8333, 0.1225], ["N", 0.5, 0.3333, 0.1225], ["N", 0.6667, 0.6667, 0.1225], ["N", 0.8333, 1.0, 0.1225], ["N", 0.6667, 0.1667, 0.1225], ["N", 0.8333, 0.5, 0.1225], ["N", 0.0, 0.8333, 0.1225], ["N", 1.0, 0.3333, 0.1225], ["Ga", 0.1667, 0.6667, 0.1635], ["Ga", 0.3333, 1.0, 0.1635], ["Ga", 0.1667, 0.1667, 0.1635], ["Ga", 0.3333, 0.5, 0.1635], ["Ga", 0.5, 0.8333, 0.1635], ["Ga", 0.5, 0.3333, 0.1635], ["Ga", 0.6667, 0.6667, 0.1635], ["Ga", 0.8333, 1.0, 0.1635], ["Ga", 0.6667, 0.1667, 0.1635], ["Ga", 0.8333, 0.5, 0.1635], ["Ga", 0.0, 0.8333, 0.1635], ["Ga", 1.0, 0.3333, 0.1635], ["N", 0.0, 0.5, 0.177], ["N", 0.1667, 0.8333, 0.177], ["N", 0.0, 0.0, 0.177], ["N", 0.1667, 0.3333, 0.177], ["N", 0.3333, 0.6667, 0.177], ["N", 0.3333, 0.1667, 0.177], ["N", 0.5, 0.5, 0.177], ["N", 0.6667, 0.8333, 0.177], ["N", 0.5, 0.0, 0.177], ["N", 0.6667, 0.3333, 0.177], ["N", 0.8333, 0.6667, 0.177], ["N", 0.8333, 0.1667, 0.177], ["Ga", 0.0, 0.5, 0.2181], ["Ga", 0.1667, 0.8333, 0.2181], ["Ga", 0.0, 0.0, 0.2181], ["Ga", 0.1667, 0.3333, 0.2181], ["Ga", 0.3333, 0.6667, 0.2181], ["Ga", 0.3333, 0.1667, 0.2181], ["Ga", 0.5, 0.5, 0.2181], ["Ga", 0.6667, 0.8333, 0.2181], ["Ga", 0.5, 0.0, 0.2181], ["Ga", 0.6667, 0.3333, 0.2181], ["Ga", 0.8333, 0.6667, 0.2181], ["Ga", 0.8333, 0.1667, 0.2181], ["N", 0.1667, 0.6667, 0.2315], ["N", 0.3333, 1.0, 0.2315], ["N", 0.1667, 0.1667, 0.2315], ["N", 0.3333, 0.5, 0.2315], ["N", 0.5, 0.8333, 0.2315], ["N", 0.5, 0.3333, 0.2315], ["N", 0.6667, 0.6667, 0.2315], ["N", 0.8333, 1.0, 0.2315], ["N", 0.6667, 0.1667, 0.2315], ["N", 0.8333, 0.5, 0.2315], ["N", 0.0, 0.8333, 0.2315], ["N", 1.0, 0.3333, 0.2315], ["H", 0.3333, 1.0, 0.2529], ["H", 0.1667, 0.1667, 0.2529], ["H", 0.3333, 0.5, 0.2529], ["H", 0.5, 0.8333, 0.2529], ["H", 0.6667, 0.6667, 0.2529], ["H", 0.6667, 0.1667, 0.2529], ["H", 0.8333, 0.5, 0.2529], ["H", 0.0, 0.8333, 0.2529], ["H", 1.0, 0.3333, 0.2529], ["O", 0.8329, 0.3559, 0.676], ["In", 0.6441, 0.8228, 0.7099], ["La", 0.3698, 0.2247, 0.7844], ["O", 0.011, 0.9902, 0.6291], ["O", 0.9774, 0.6524, 0.6787], ["O", 0.9839, 0.9929, 0.9631], ["O", 0.8884, 0.0946, 0.797], ["O", 0.1657, 0.5212, 0.753], ["O", 0.1363, 0.4375, 0.9071], ["O", 0.8615, 0.7402, 0.7967], ["O", 0.2492, 0.2684, 0.692], ["La", 0.4011, 0.9255, 0.8316], ["O", 0.019, 0.2673, 0.7341], ["La", 0.6778, 0.5635, 0.7528], ["O", 0.4303, 0.066, 0.9017], ["O", 0.2016, 0.2981, 0.7975], ["O", 0.4257, 0.4015, 0.7426], ["O", 0.3982, 0.0924, 0.6888], ["O", 0.8973, 0.431, 0.8516], ["La", 0.3282, 0.4466, 0.94], ["In", 0.478, 0.8282, 0.6531], ["O", 0.9985, 0.1936, 0.8501], ["O", 0.983, 0.5027, 0.9601], ["O", 0.0065, 0.4906, 0.627], ["In", 0.9731, 0.3361, 0.9361], ["La", 0.8025, 0.1964, 0.8324], ["O", 0.1493, 0.8012, 0.627], ["La", 0.065, 0.0643, 0.8231], ["O", 0.9388, 0.6787, 0.7407], ["In", 0.2613, 0.7172, 0.7736], ["O", 0.3705, 0.781, 0.8747], ["O", 0.1085, 0.7056, 0.9042], ["O", 0.6562, 0.9709, 0.9117], ["In", 0.8419, 0.9929, 0.6471], ["O", 0.4516, 0.1515, 0.7469], ["O", 0.8174, 0.658, 0.6274], ["In", 0.1657, 0.6504, 0.6538], ["La", 0.1557, 0.5764, 0.8684], ["O", 0.8207, 0.6415, 0.9641], ["O", 0.1419, 0.0277, 0.7796], ["O", 0.8021, 0.8527, 0.6802], ["O", 0.1633, 0.5632, 0.8148], ["O", 0.1576, 0.3214, 0.6294], ["O", 0.6548, 0.5089, 0.9076], ["In", 0.8973, 0.7558, 0.7019], ["O", 0.3307, 0.6606, 0.9595], ["O", 0.5173, 0.6587, 0.9084], ["O", 0.4728, 0.7484, 0.7393], ["O", 0.5852, 0.1093, 0.8019], ["La", 0.6253, 0.6152, 0.6575], ["O", 0.6806, 0.8257, 0.9605], ["In", 0.9961, 0.322, 0.654], ["O", 0.1323, 0.7716, 0.8428], ["La", 0.1575, 0.049, 0.9313], ["La", 0.3542, 0.8221, 0.9276], ["O", 0.129, 0.4886, 0.6835], ["O", 0.7811, 0.8419, 0.7465], ["O", 0.4936, 0.995, 0.6281], ["La", 0.9714, 0.5904, 0.8125], ["O", 0.5522, 0.4893, 0.7987], ["O", 0.7924, 0.3146, 0.9099], ["In", 0.9832, 0.8706, 0.7591], ["La", 0.3135, 0.5132, 0.7169], ["In", 0.0362, 0.3055, 0.7765], ["O", 0.3187, 0.2887, 0.9001], ["La", 0.4239, 0.9434, 0.7204], ["O", 0.441, 0.7713, 0.8017], ["O", 0.5264, 0.5193, 0.9638], ["O", 0.2961, 0.8192, 0.6787], ["O", 0.6746, 0.3475, 0.6257], ["O", 0.8094, 0.1668, 0.96], ["O", 0.6, 0.9676, 0.6861], ["O", 0.6541, 0.8305, 0.6287], ["O", 0.3215, 0.1116, 0.8295], ["O", 0.6303, 0.9751, 0.8463], ["In", 0.622, 0.1369, 0.9248], ["O", 0.1718, 0.8469, 0.959], ["In", 0.4356, 0.2717, 0.7115], ["La", 0.6037, 0.1791, 0.6599], ["O", 0.295, 0.4513, 0.8597], ["In", 0.7029, 0.631, 0.8261], ["In", 0.0243, 0.8057, 0.8768], ["O", 0.0007, 0.1531, 0.9174], ["In", 0.4914, 0.4932, 0.8802], ["O", 0.57, 0.6672, 0.8495], ["In", 0.0475, 0.1335, 0.7096], ["In", 0.7541, 0.441, 0.8802], ["In", 0.6697, 0.2201, 0.7644], ["In", 0.1285, 0.2658, 0.8833], ["O", 0.8251, 0.1615, 0.6283], ["O", 0.937, 0.1458, 0.6775], ["O", 0.9207, 0.8034, 0.9152], ["La", 0.6621, 0.9151, 0.7791], ["O", 0.3281, 0.1492, 0.6287], ["La", 0.359, 0.5319, 0.8146], ["O", 0.1356, 0.0294, 0.8759], ["O", 0.3133, 0.207, 0.9616], ["O", 0.3281, 0.6676, 0.6279], ["La", 0.9522, 0.4694, 0.7187], ["In", 0.9898, 0.6795, 0.9404], ["In", 0.5792, 0.8267, 0.8777], ["O", 0.6786, 0.621, 0.7078], ["O", 0.5562, 0.3597, 0.8593], ["In", 0.3273, 0.3153, 0.6494], ["O", 0.1274, 0.3368, 0.9643], ["O", 0.6452, 0.0421, 0.7451], ["In", 0.3719, 0.1673, 0.8719], ["O", 0.843, 0.6409, 0.8555], ["O", 0.5212, 0.3731, 0.6736], ["O", 0.4631, 0.4818, 0.6247], ["O", 0.4733, 0.6715, 0.6818], ["O", 0.0634, 0.9557, 0.7149], ["In", 0.6865, 0.6646, 0.9363], ["La", 0.1913, 0.9622, 0.6596], ["In", 0.8456, 0.5079, 0.6468], ["O", 0.4954, 0.0163, 0.9585], ["O", 0.7258, 0.388, 0.7384], ["O", 0.8758, 0.3522, 0.7875], ["In", 0.8258, 0.0018, 0.9388]]}, "structure_after_r2scan": {"lattice_angstrom": [[9.567, 5.524, 0.0], [-9.567, 5.524, 0.0], [0.0, 0.0, 47.643]], "sites_fractional": [["Ga", 0.0023, 0.4989, 0.5871], ["Ga", 0.1659, 0.8278, 0.5875], ["Ga", 0.0042, 0.9988, 0.5907], ["Ga", 0.165, 0.3315, 0.5899], ["Ga", 0.3346, 0.6649, 0.5895], ["Ga", 0.3343, 0.1635, 0.5888], ["Ga", 0.4961, 0.4974, 0.5877], ["Ga", 0.6649, 0.8319, 0.59], ["Ga", 0.4989, 0.9983, 0.5894], ["Ga", 0.6686, 0.3361, 0.5873], ["Ga", 0.8325, 0.668, 0.5891], ["Ga", 0.8307, 0.165, 0.5897], ["N", 0.1689, 0.6635, 0.5746], ["N", 0.3328, 0.9973, 0.5753], ["N", 0.1677, 0.166, 0.5761], ["N", 0.3291, 0.4975, 0.5751], ["N", 0.5006, 0.8326, 0.5758], ["N", 0.499, 0.3314, 0.575], ["N", 0.6649, 0.6664, 0.5757], ["N", 0.8346, 0.9983, 0.577], ["N", 0.6658, 0.1657, 0.5755], ["N", 0.8372, 0.5036, 0.575], ["N", 1.0, 0.8326, 0.5755], ["N", 0.9982, 0.3296, 0.5757], ["Ga", 0.1675, 0.6664, 0.5341], ["Ga", 0.3337, 0.0, 0.5345], ["Ga", 0.1667, 0.1666, 0.535], ["Ga", 0.3321, 0.4997, 0.5345], ["Ga", 0.5001, 0.8332, 0.5348], ["Ga", 0.4995, 0.3328, 0.5343], ["Ga", 0.6666, 0.6671, 0.5347], ["Ga", 0.8337, 0.9996, 0.5354], ["Ga", 0.6666, 0.1661, 0.5347], ["Ga", 0.8341, 0.5011, 0.5342], ["Ga", 0.9998, 0.8336, 0.5347], ["Ga", 1.0, 0.3324, 0.5346], ["N", 0.0, 0.5, 0.521], ["N", 0.1667, 0.8333, 0.521], ["N", 0.0, 0.0, 0.521], ["N", 0.1667, 0.3333, 0.521], ["N", 0.3333, 0.6667, 0.521], ["N", 0.3333, 0.1667, 0.521], ["N", 0.5, 0.5, 0.521], ["N", 0.6667, 0.8333, 0.521], ["N", 0.5, 0.0, 0.521], ["N", 0.6667, 0.3333, 0.521], ["N", 0.8333, 0.6667, 0.521], ["N", 0.8333, 0.1667, 0.521], ["Ga", 0.0, 0.5, 0.4799], ["Ga", 0.1667, 0.8333, 0.4799], ["Ga", 0.0, 0.0, 0.4799], ["Ga", 0.1667, 0.3333, 0.4799], ["Ga", 0.3333, 0.6667, 0.4799], ["Ga", 0.3333, 0.1667, 0.4799], ["Ga", 0.5, 0.5, 0.4799], ["Ga", 0.6667, 0.8333, 0.4799], ["Ga", 0.5, 0.0, 0.4799], ["Ga", 0.6667, 0.3333, 0.4799], ["Ga", 0.8333, 0.6667, 0.4799], ["Ga", 0.8333, 0.1667, 0.4799], ["N", 0.1667, 0.6667, 0.4664], ["N", 0.3333, 1.0, 0.4664], ["N", 0.1667, 0.1667, 0.4664], ["N", 0.3333, 0.5, 0.4664], ["N", 0.5, 0.8333, 0.4664], ["N", 0.5, 0.3333, 0.4664], ["N", 0.6667, 0.6667, 0.4664], ["N", 0.8333, 1.0, 0.4664], ["N", 0.6667, 0.1667, 0.4664], ["N", 0.8333, 0.5, 0.4664], ["N", 0.0, 0.8333, 0.4664], ["N", 1.0, 0.3333, 0.4664], ["Ga", 0.1667, 0.6667, 0.4254], ["Ga", 0.3333, 1.0, 0.4254], ["Ga", 0.1667, 0.1667, 0.4254], ["Ga", 0.3333, 0.5, 0.4254], ["Ga", 0.5, 0.8333, 0.4254], ["Ga", 0.5, 0.3333, 0.4254], ["Ga", 0.6667, 0.6667, 0.4254], ["Ga", 0.8333, 1.0, 0.4254], ["Ga", 0.6667, 0.1667, 0.4254], ["Ga", 0.8333, 0.5, 0.4254], ["Ga", 0.0, 0.8333, 0.4254], ["Ga", 1.0, 0.3333, 0.4254], ["N", 0.0, 0.5, 0.4119], ["N", 0.1667, 0.8333, 0.4119], ["N", 0.0, 0.0, 0.4119], ["N", 0.1667, 0.3333, 0.4119], ["N", 0.3333, 0.6667, 0.4119], ["N", 0.3333, 0.1667, 0.4119], ["N", 0.5, 0.5, 0.4119], ["N", 0.6667, 0.8333, 0.4119], ["N", 0.5, 0.0, 0.4119], ["N", 0.6667, 0.3333, 0.4119], ["N", 0.8333, 0.6667, 0.4119], ["N", 0.8333, 0.1667, 0.4119], ["Ga", 0.0, 0.5, 0.3709], ["Ga", 0.1667, 0.8333, 0.3709], ["Ga", 0.0, 0.0, 0.3709], ["Ga", 0.1667, 0.3333, 0.3709], ["Ga", 0.3333, 0.6667, 0.3709], ["Ga", 0.3333, 0.1667, 0.3709], ["Ga", 0.5, 0.5, 0.3709], ["Ga", 0.6667, 0.8333, 0.3709], ["Ga", 0.5, 0.0, 0.3709], ["Ga", 0.6667, 0.3333, 0.3709], ["Ga", 0.8333, 0.6667, 0.3709], ["Ga", 0.8333, 0.1667, 0.3709], ["N", 0.1667, 0.6667, 0.3574], ["N", 0.3333, 1.0, 0.3574], ["N", 0.1667, 0.1667, 0.3574], ["N", 0.3333, 0.5, 0.3574], ["N", 0.5, 0.8333, 0.3574], ["N", 0.5, 0.3333, 0.3574], ["N", 0.6667, 0.6667, 0.3574], ["N", 0.8333, 1.0, 0.3574], ["N", 0.6667, 0.1667, 0.3574], ["N", 0.8333, 0.5, 0.3574], ["N", 0.0, 0.8333, 0.3574], ["N", 1.0, 0.3333, 0.3574], ["H", 0.3333, 1.0, 0.336], ["H", 0.1667, 0.1667, 0.336], ["H", 0.3333, 0.5, 0.336], ["H", 0.5, 0.8333, 0.336], ["H", 0.6667, 0.6667, 0.336], ["H", 0.6667, 0.1667, 0.336], ["H", 0.8333, 0.5, 0.336], ["H", 0.0, 0.8333, 0.336], ["H", 1.0, 0.3333, 0.336], ["Ga", 0.9998, 0.4994, 0.9988], ["Ga", 0.1696, 0.8358, 0.9983], ["Ga", 0.9988, 0.9989, 0.001], ["Ga", 0.1577, 0.3283, 0.002], ["Ga", 0.3326, 0.6628, 0.9981], ["Ga", 0.33, 0.1709, 0.9984], ["Ga", 0.5065, 0.5037, 0.002], ["Ga", 0.6674, 0.8308, 0.9988], ["Ga", 0.4987, 0.001, 0.997], ["Ga", 0.6668, 0.3354, 0.0071], ["Ga", 0.834, 0.6681, 0.0019], ["Ga", 0.8315, 0.1663, 0.9989], ["N", 0.1671, 0.6669, 0.0122], ["N", 0.3349, 0.0039, 0.0118], ["N", 0.164, 0.1654, 0.0146], ["N", 0.3327, 0.4972, 0.0132], ["N", 0.4998, 0.8341, 0.0116], ["N", 0.4988, 0.3322, 0.0143], ["N", 0.6698, 0.6702, 0.015], ["N", 0.8306, 0.0008, 0.0131], ["N", 0.6644, 0.1653, 0.0126], ["N", 0.8352, 0.5002, 0.0145], ["N", 0.0036, 0.8334, 0.0138], ["N", 0.9922, 0.3324, 0.0141], ["Ga", 0.1671, 0.6672, 0.0535], ["Ga", 0.3335, 0.0004, 0.0533], ["Ga", 0.1664, 0.1663, 0.0547], ["Ga", 0.3329, 0.5002, 0.0542], ["Ga", 0.4999, 0.8333, 0.0532], ["Ga", 0.4977, 0.3326, 0.0554], ["Ga", 0.6673, 0.668, 0.0552], ["Ga", 0.8329, 0.9999, 0.0541], ["Ga", 0.6662, 0.1641, 0.0546], ["Ga", 0.8356, 0.5016, 0.0554], ["Ga", 0.0016, 0.834, 0.0544], ["Ga", 0.9985, 0.3333, 0.0546], ["N", 0.0, 0.5, 0.0679], ["N", 0.1667, 0.8333, 0.0679], ["N", 0.0, 0.0, 0.0679], ["N", 0.1667, 0.3333, 0.0679], ["N", 0.3333, 0.6667, 0.0679], ["N", 0.3333, 0.1667, 0.0679], ["N", 0.5, 0.5, 0.0679], ["N", 0.6667, 0.8333, 0.0679], ["N", 0.5, 0.0, 0.0679], ["N", 0.6667, 0.3333, 0.0679], ["N", 0.8333, 0.6667, 0.0679], ["N", 0.8333, 0.1667, 0.0679], ["Ga", 0.0, 0.5, 0.109], ["Ga", 0.1667, 0.8333, 0.109], ["Ga", 0.0, 0.0, 0.109], ["Ga", 0.1667, 0.3333, 0.109], ["Ga", 0.3333, 0.6667, 0.109], ["Ga", 0.3333, 0.1667, 0.109], ["Ga", 0.5, 0.5, 0.109], ["Ga", 0.6667, 0.8333, 0.109], ["Ga", 0.5, 0.0, 0.109], ["Ga", 0.6667, 0.3333, 0.109], ["Ga", 0.8333, 0.6667, 0.109], ["Ga", 0.8333, 0.1667, 0.109], ["N", 0.1667, 0.6667, 0.1225], ["N", 0.3333, 1.0, 0.1225], ["N", 0.1667, 0.1667, 0.1225], ["N", 0.3333, 0.5, 0.1225], ["N", 0.5, 0.8333, 0.1225], ["N", 0.5, 0.3333, 0.1225], ["N", 0.6667, 0.6667, 0.1225], ["N", 0.8333, 1.0, 0.1225], ["N", 0.6667, 0.1667, 0.1225], ["N", 0.8333, 0.5, 0.1225], ["N", 0.0, 0.8333, 0.1225], ["N", 1.0, 0.3333, 0.1225], ["Ga", 0.1667, 0.6667, 0.1635], ["Ga", 0.3333, 1.0, 0.1635], ["Ga", 0.1667, 0.1667, 0.1635], ["Ga", 0.3333, 0.5, 0.1635], ["Ga", 0.5, 0.8333, 0.1635], ["Ga", 0.5, 0.3333, 0.1635], ["Ga", 0.6667, 0.6667, 0.1635], ["Ga", 0.8333, 1.0, 0.1635], ["Ga", 0.6667, 0.1667, 0.1635], ["Ga", 0.8333, 0.5, 0.1635], ["Ga", 0.0, 0.8333, 0.1635], ["Ga", 1.0, 0.3333, 0.1635], ["N", 0.0, 0.5, 0.177], ["N", 0.1667, 0.8333, 0.177], ["N", 0.0, 0.0, 0.177], ["N", 0.1667, 0.3333, 0.177], ["N", 0.3333, 0.6667, 0.177], ["N", 0.3333, 0.1667, 0.177], ["N", 0.5, 0.5, 0.177], ["N", 0.6667, 0.8333, 0.177], ["N", 0.5, 0.0, 0.177], ["N", 0.6667, 0.3333, 0.177], ["N", 0.8333, 0.6667, 0.177], ["N", 0.8333, 0.1667, 0.177], ["Ga", 0.0, 0.5, 0.2181], ["Ga", 0.1667, 0.8333, 0.2181], ["Ga", 0.0, 0.0, 0.2181], ["Ga", 0.1667, 0.3333, 0.2181], ["Ga", 0.3333, 0.6667, 0.2181], ["Ga", 0.3333, 0.1667, 0.2181], ["Ga", 0.5, 0.5, 0.2181], ["Ga", 0.6667, 0.8333, 0.2181], ["Ga", 0.5, 0.0, 0.2181], ["Ga", 0.6667, 0.3333, 0.2181], ["Ga", 0.8333, 0.6667, 0.2181], ["Ga", 0.8333, 0.1667, 0.2181], ["N", 0.1667, 0.6667, 0.2315], ["N", 0.3333, 1.0, 0.2315], ["N", 0.1667, 0.1667, 0.2315], ["N", 0.3333, 0.5, 0.2315], ["N", 0.5, 0.8333, 0.2315], ["N", 0.5, 0.3333, 0.2315], ["N", 0.6667, 0.6667, 0.2315], ["N", 0.8333, 1.0, 0.2315], ["N", 0.6667, 0.1667, 0.2315], ["N", 0.8333, 0.5, 0.2315], ["N", 0.0, 0.8333, 0.2315], ["N", 1.0, 0.3333, 0.2315], ["H", 0.3333, 1.0, 0.2529], ["H", 0.1667, 0.1667, 0.2529], ["H", 0.3333, 0.5, 0.2529], ["H", 0.5, 0.8333, 0.2529], ["H", 0.6667, 0.6667, 0.2529], ["H", 0.6667, 0.1667, 0.2529], ["H", 0.8333, 0.5, 0.2529], ["H", 0.0, 0.8333, 0.2529], ["H", 1.0, 0.3333, 0.2529], ["O", 0.8348, 0.3656, 0.6759], ["In", 0.6636, 0.8651, 0.7138], ["La", 0.392, 0.2087, 0.7836], ["O", 0.013, 0.9922, 0.6297], ["O", 0.0043, 0.6823, 0.6765], ["O", 0.9912, 0.9875, 0.9631], ["O", 0.9105, 0.0574, 0.796], ["O", 0.1793, 0.6093, 0.7385], ["O", 0.1432, 0.428, 0.907], ["O", 0.8621, 0.7028, 0.7963], ["O", 0.2533, 0.2811, 0.691], ["La", 0.4092, 0.9168, 0.8355], ["O", 0.0837, 0.3065, 0.7396], ["La", 0.6857, 0.5608, 0.7514], ["O", 0.4573, 0.0586, 0.8981], ["O", 0.2254, 0.2706, 0.7999], ["O", 0.4359, 0.3994, 0.7421], ["O", 0.3871, 0.0878, 0.6895], ["O", 0.9126, 0.4165, 0.8505], ["La", 0.3306, 0.4296, 0.9413], ["In", 0.4895, 0.836, 0.6531], ["O", 0.0213, 0.1827, 0.8487], ["O", 0.9848, 0.4957, 0.96], ["O", 0.0093, 0.4955, 0.6269], ["In", 0.9801, 0.331, 0.9363], ["La", 0.818, 0.1753, 0.8361], ["O", 0.1596, 0.806, 0.6256], ["La", 0.0925, 0.0428, 0.825], ["O", 0.9601, 0.7003, 0.7408], ["In", 0.2987, 0.6716, 0.7722], ["O", 0.3824, 0.7689, 0.8761], ["O", 0.1177, 0.6897, 0.9038], ["O", 0.6709, 0.963, 0.9103], ["In", 0.8475, 0.9971, 0.6489], ["O", 0.4877, 0.1585, 0.7444], ["O", 0.8155, 0.6626, 0.6279], ["In", 0.1734, 0.6548, 0.6524], ["La", 0.1668, 0.566, 0.8688], ["O", 0.8306, 0.6434, 0.9644], ["O", 0.1668, 0.9944, 0.7822], ["O", 0.8019, 0.8573, 0.6837], ["O", 0.1645, 0.5047, 0.7996], ["O", 0.1578, 0.3235, 0.6291], ["O", 0.6726, 0.5029, 0.9086], ["In", 0.916, 0.7739, 0.7026], ["O", 0.3336, 0.6478, 0.9598], ["O", 0.5246, 0.6467, 0.9092], ["O", 0.4772, 0.7381, 0.7462], ["O", 0.5909, 0.0764, 0.7993], ["La", 0.6322, 0.6193, 0.6599], ["O", 0.6851, 0.8199, 0.9604], ["In", 0.9948, 0.3242, 0.6538], ["O", 0.1467, 0.7402, 0.8392], ["La", 0.1623, 0.0349, 0.9314], ["La", 0.3645, 0.8091, 0.9282], ["O", 0.1342, 0.4902, 0.6817], ["O", 0.7727, 0.8207, 0.7481], ["O", 0.4998, 0.0004, 0.628], ["La", 0.9707, 0.5535, 0.8086], ["O", 0.5569, 0.4667, 0.7988], ["O", 0.8037, 0.3031, 0.9087], ["In", 0.9813, 0.8757, 0.7621], ["La", 0.3099, 0.5153, 0.7135], ["In", 0.0502, 0.2769, 0.7821], ["O", 0.3312, 0.2784, 0.9], ["La", 0.4154, 0.9365, 0.7182], ["O", 0.4262, 0.7525, 0.806], ["O", 0.5304, 0.509, 0.9644], ["O", 0.3092, 0.8219, 0.6775], ["O", 0.6856, 0.3545, 0.6252], ["O", 0.8131, 0.1592, 0.9591], ["O", 0.6001, 0.982, 0.687], ["O", 0.6615, 0.8354, 0.6299], ["O", 0.348, 0.1028, 0.8302], ["O", 0.6439, 0.9485, 0.8441], ["In", 0.635, 0.1259, 0.9251], ["O", 0.1781, 0.84, 0.9587], ["In", 0.4312, 0.2713, 0.7099], ["La", 0.6017, 0.1881, 0.6586], ["O", 0.3055, 0.4427, 0.8611], ["In", 0.7102, 0.5996, 0.8272], ["In", 0.0386, 0.7881, 0.8761], ["O", 0.0106, 0.1421, 0.9165], ["In", 0.5066, 0.4845, 0.8822], ["O", 0.5847, 0.6508, 0.8498], ["In", 0.0599, 0.1557, 0.7113], ["In", 0.7717, 0.4344, 0.8808], ["In", 0.6922, 0.205, 0.7639], ["In", 0.1395, 0.258, 0.8837], ["O", 0.829, 0.1618, 0.6289], ["O", 0.936, 0.1522, 0.6801], ["O", 0.9376, 0.7975, 0.914], ["La", 0.664, 0.9029, 0.784], ["O", 0.3322, 0.153, 0.6281], ["La", 0.3749, 0.5019, 0.8171], ["O", 0.156, 0.009, 0.8748], ["O", 0.3165, 0.1998, 0.9613], ["O", 0.3396, 0.6718, 0.6282], ["La", 0.9577, 0.5035, 0.7164], ["In", 0.9955, 0.6721, 0.9401], ["In", 0.5909, 0.8111, 0.8778], ["O", 0.7303, 0.5812, 0.7038], ["O", 0.5759, 0.3609, 0.8588], ["In", 0.3293, 0.3206, 0.6478], ["O", 0.1285, 0.3272, 0.9646], ["O", 0.6725, 0.0258, 0.744], ["In", 0.3916, 0.1647, 0.8724], ["O", 0.8609, 0.6264, 0.8557], ["O", 0.5181, 0.3692, 0.6722], ["O", 0.4748, 0.4926, 0.6256], ["O", 0.4969, 0.6924, 0.6872], ["O", 0.0627, 0.975, 0.7197], ["In", 0.6895, 0.6545, 0.9375], ["La", 0.1901, 0.9622, 0.6571], ["In", 0.853, 0.5194, 0.6472], ["O", 0.5, 0.0075, 0.9579], ["O", 0.7786, 0.41, 0.7521], ["O", 0.88, 0.3051, 0.7931], ["In", 0.8347, 0.994, 0.9387]]}, "definitions": "The barrier for holes is the channel's valence edge less the insulator's, and that for electrons is the insulator's conduction edge less the channel's. By our own rule, the glass's valence edge passes over one filled level for every 20 anions, which in oxides usually puts it 0.2 to 0.7 eV under the highest, and with nitrogen can put it further. Its conduction edge passes over up to as many empty levels that are spread over fewer than ten atoms.", "run_times": ["r²SCAN and HSE06 on the channel's crystal (4 atoms): 11 s on 16 vCPUs (Intel Xeon).", "melt, quench and vibrations of the glass with PET-MAD, 6 runs (105 atoms): 1,956 to 1,993 s each on 4 vCPUs (AMD EPYC).", "r²SCAN relaxation of the glass in the DFT code, 6 runs (105 atoms): 412 to 1,468 s each on 16 vCPUs (Intel Xeon).", "levels of the glass in the DFT code, once with HSE06 and twice with dielectric-dependent PBE0, 6 runs (105 atoms): 427 to 1,311 s each on 16 vCPUs (Intel Xeon).", "melt and quench of the insulator on the channel with PET-MAD, 10 runs (287 atoms): 978 to 1,679 s each on 16 vCPUs (AMD EPYC).", "r²SCAN relaxation of the stack in the DFT code, 10 runs (377 atoms): 494 to 1,819 s each on 16 vCPUs (Intel Xeon)."]}